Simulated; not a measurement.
{"formula": "Pd3Pt4In", "space_group": "I4/mmm", "property": "orbital make-up of the electronic states", "method": {"name": "r²SCAN, with Löwdin's projections of the states", "program": "our DFT code", "known_error": "In our tests on 61 crystals, our DFT code and VASP agreed within 0.05 eV on a centre and 1 point on a share nine times in ten, but another choice of orbitals often changes a share by 10 to 60% of itself, and typically moves a centre by 0.1 eV, or by 0.3 for an early metal's d and 0.7 for a metal's p."}, "notes": ["Our DFT code projects the states on free atoms' orbitals, made orthogonal by Löwdin's method, and our own script averages over energy, so counts and shares are approximate.", "A shell's centre is the mean energy of the middle 80% of its filled states, over all its element's atoms, and its marks are the means around their 10% and 90% points. Its count includes its share of the bonds, so a formally empty shell has one too.", "Energies are from the Fermi level, and states are counted down to −12 eV, or −17 for In 5s and In 5p. A shell may have gaps between its marks, so its centre is a mean and needn't be a level. Weight in a distant band can pull a mark far out, and the centre too.", "Densities of states are of both spins, and are converged to about 5%, except beside narrow peaks and in dips. Those at the Fermi level are averaged over about 0.1 eV, so beside a steep edge they take in its tail.", "The rest of the states lies in shells that aren't named, such as most elements' outer s, or in no orbital, as between the atoms. Most metals' empty p shells aren't projected on, so their neighbours' counts and shares take in part of that weight.", "These states are calculated without spin–orbit coupling, which would split In 5p and Pt 5d."], "caution": "The crystal's structure or ground state is in some doubt; see the notes after the results.", "structure": {"cell": {"a": 3.94, "c": 16.05}, "sites": [["Pd", "2a", 0, 0, 0], ["Pd", "4e", 0, 0, 0.2485], ["Pt", "8g", 0, 0.5, 0.1268], ["In", "2b", 0, 0, 0.5]], "relaxed_in": "r²SCAN", "starting_structure": "a calculated one from the Alexandria database"}, "values": {"filled_shells": {"Pd 4d": {"electrons_per_atom": 9.2, "centre_eV": -2.78, "lower_mark_eV": -5.1, "upper_mark_eV": -0.6}, "Pt 5d": {"electrons_per_atom": 9.0, "centre_eV": -3.0, "lower_mark_eV": -5.3, "upper_mark_eV": -0.7}, "In 5s": {"electrons_per_atom": 1.1, "centre_eV": -6.75, "lower_mark_eV": -8.9, "upper_mark_eV": -1.6}, "In 5p": {"electrons_per_atom": 2.0, "centre_eV": -4.43, "lower_mark_eV": -7.0, "upper_mark_eV": -1.5}}, "states_at_the_fermi_level_per_eV_per_atom": 1.16, "mean_states_per_eV_per_atom_in_ranges_from_the_fermi_level": {"−1.5 to 0 eV": 1.37, "−0.3 to 0 eV": 1.37, "0 to 0.3 eV": 0.79, "0 to 1.5 eV": 0.42}, "shares_at_the_fermi_level_percent": {"Pt 5d": 53, "Pd 4d": 39, "In 5s": 1, "In 5p": 1, "the rest": 5}, "states_at_the_fermi_level_per_eV_per_atom_of_its_element": {"Pd 4d": 1.2, "Pt 5d": 1.23, "In 5s": 0.12, "In 5p": 0.11}}, "ground_state": {"method": "r²SCAN", "program": "our DFT code", "energy_above_hull_meV_per_atom": 18, "magnetic_order": "ferromagnetic", "kind_of_order_is_decided_in_this_method": false}, "notes_on_the_results": {"notes": ["Within 1.5 eV of the Fermi level the density of states, per eV and atom and averaged over about 0.1 eV, is highest (1.71) at the lower end of that range. Within 1.5 eV of the Fermi level it is lowest (0.28) at the upper end of that range.", "The remaining notes are on the crystal's structure and ground state.", "The magnetic order is undecided, since the lowest states are too close to rank with confidence. DFT often gives a metal weak moments that the real one lacks, so this one's may not be real.", "The moments vanish in a run with spin–orbit coupling, so the magnetic order that is given may exist only without it."]}, "run_times": {"this_property": ["Our DFT code, r²SCAN single point with density of states, 2 runs (8 atoms, 17×17×17 k-mesh for the density of states, spin-polarised): 51 s (9×9×9 k-mesh) and 1.9 min (14×14×14 k-mesh) on 16 vCPUs (AMD EPYC)."]}}